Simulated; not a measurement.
{"step": "ScCl3* → ScCl2* + Cl*", "covered_by": "CH3CH(CH2)CH3*, 4 in the cell, or 3.4 a nm²", "abbreviations": {"CH3CH(CH2)CH3": "isobutyl, C4H9"}, "face": "Al₃Sc(111)", "about": "Part of a network of reactions for the thermal atomic layer deposition of Al3Sc on itself. The slab was cut from the crystal at rev-vdW-DF2's lattice (a = 4.094 Å), and is 7.3 Å thick, with its lowest 50% of atoms held and Al and Sc outermost. In rev-vdW-DF2 it had the lowest surface energy of 9 endings of 5 low-index faces that aren't polar, each in its smallest cell, at chemical potentials midway between those of the film's equilibria with its two neighbouring solids. In rev-vdW-DF2's tests of this slab with Cl, CO and an adatom, a finer k-mesh than the energies' moved an energy of adsorption by up to 0.03 eV (2.3%), a wider cell (where the site was the same) by 0.04 eV (2.8%), and more held layers by 0.11 eV (7.6%), where the percentages are of those energies' mean size.", "method": "Plane-wave PAW DFT in our DFT code. rev-vdW-DF2 made the structures and vibrations, from starts that learned potentials proposed, and r²SCAN+rVV10, optB88-vdW and RPBE are single points on those structures. optB88-vdW is close kin to rev-vdW-DF2, so their agreement shows little. RPBE has no dispersion, so it binds large fragments too weakly, to the slab and to each other. A star marks what is adsorbed. Energies are electronic, with no zero-point energy unless they say so. PET-MAD ran with D3 dispersion. The slab is Al48Sc16, with its lowest 32 atoms held, in a cell of 1.16 nm² by 25 Å, with a dipole correction. Its k-mesh is 2×2 shifted for structures and 3×3 shifted for energies, which are extrapolated from a Gaussian smearing of 0.2 eV. Each energy had a search for lower electronic states. rev-vdW-DF2's also tested for a magnet, and the other methods have spin only where it found one. In a bond or a structure the slab's atoms are marked (s) and the layer's (l), and z is from the slab's highest atom under the layer alone. Atoms count as bonded within 1.22 times the sum of their covalent radii plus 0.1 Å, and hollows of different stacking aren't told apart. Wavenumbers are with the slab held still, so by the reduced mass the stretch of a bond to one of its atoms is too low, by up to about half where that atom is much the lighter. The layer is held still too, so the stretch of a heavy atom's bond to one of its light atoms can be several times too low. The layer's copies are spectators, and whatever the equation names is added to them. Every structure has that same count, which stay whole on the slab but are arranged anew, and its energy is taken against the layer alone, as its own search arranged it, which needn't be the lowest way. What is added can squeeze the spectators into the rest of a small cell, which can cost more than on a wide face at this coverage. Only a metal atom that is added, bare or in a complex, may bond to spectators, and not if one of its ligands is their like. Any other bond to one counts as another species, and so as another step. Whether such a layer would form, or last at a process's temperature, isn't tested here. Each reactant and product is at its lowest found, in a cell of its own with the whole layer. But ScCl3* was sought by landing the free molecule, so a lower form may lie behind a barrier. A path may pass through such a form, and the values still count from the given one.", "the_layer_alone_in_rev-vdW-DF2": {"copies_by_their_bonds": {"C to 1 Al and 1 Sc; H to 1 Sc": 4}}, "search": "The learned potential PET-MAD began 18 scans and 40 guesses with the bonds half made, tried tops in 80 further arrangements of the spectators, and refined the lowest. DFT tried 3 of its lowest paths, and a lower one may exist. Moves between sites, of the spectators too, are taken to be faster than the step.", "known_errors": ["Against 15 barriers of small molecules on Ru, Rh, Ir and NiAl, derived from measurements (three are those of functionals that match molecular beams, one of them RPBE), the mean absolute error was 0.41 eV (46% of the mean size) in rev-vdW-DF2, 0.50 (55%) in r²SCAN+rVV10, 0.35 (39%) in optB88-vdW and 0.16 (18%) in RPBE. On average rev-vdW-DF2 put the 7 from the gas 0.56 eV (77%) too low, the 5 splittings on the surface 0.29 eV (31%) too low and the 3 recombinations 0.28 eV (22%) too high. In rev-vdW-DF2, 29 differences between them of over 0.2 eV (0.87 on average) were 58% off, and 86% had the right sign. So rev-vdW-DF2 missed our pass mark (0.2 eV and 25%, with differences under 50% off and 85% right in sign). RPBE met it. Trends between faces are barely tested. No measured case had a halogen, a precursor or a large ligand, or was on Mo or a silicide.", "In all 26 whole reactions that were checked against tabulated enthalpies (of metal halides, carbonyls and RuO₄), all four methods put the way from the gaseous precursor to the film too far uphill, by a mean 1.6 to 1.9 eV a molecule (47% to 57% of the mean size). Their spread doesn't show this error, and how it's shared among the steps is unknown.", "That check is of clean faces. Among spectators only two values were checked, water's binding among O on Ru and CO's barrier to burning among O on Rh (with 0.44 of a layer, against the measured 0.5), and the mean absolute error was 0.18 eV (20% of the mean size) in rev-vdW-DF2, 0.33 (37%) in r²SCAN+rVV10, 0.18 (21%) in optB88-vdW and 0.27 (30%) in RPBE. These are too few for a pass.", "A lower arrangement may exist. A fragment that is no step's reactant has seldom had such a start.", "Of 161 random states and tops on covered faces, a search twice as long from another seed found one lower by over 0.1 eV for 29 (18%), by 1.12 eV at most, and only a higher one for 25. It found one for 1 of the 2 that had none.", "In 14 random cases with no spin in the narrower cells, VASP's r²SCAN+rVV10 gave the saddles' heights over their two ends within 0.008 eV of this program's on average (1.0% of their mean size), and 0.04 eV at worst."], "outcome": "The top is a saddle that was converged on DFT's forces, with a negative curvature along its mode. DFT relaxations from its two sides gave the structures before and after it. Those could stop at 0.05 eV/Å, so either may be a shelf and no true minimum.", "top_above_the_reactants_eV": {"covered": {"rev-vdW-DF2": 0.49, "r²SCAN+rVV10": 0.6, "optB88-vdW": 0.48, "RPBE": 0.18, "range": "0.42 eV, 96% of their mean size (0.12 eV without RPBE)"}, "clean": {"rev-vdW-DF2": 0.69, "r²SCAN+rVV10": 0.73, "optB88-vdW": 0.72, "RPBE": 0.7}}, "top_above_the_free_molecule_eV": {"covered": {"rev-vdW-DF2": -0.8, "r²SCAN+rVV10": -0.92, "optB88-vdW": -0.99, "RPBE": 1.14, "range": "2.13 eV, 221% of their mean size (0.19 eV without RPBE)", "signs": "differ, but only by RPBE's"}, "clean": {"rev-vdW-DF2": -2.28, "r²SCAN+rVV10": -2.38, "optB88-vdW": -2.34, "RPBE": -1.12}}, "rise_of_the_top_from_the_clean_face_eV": {"rev-vdW-DF2": 1.48, "r²SCAN+rVV10": 1.46, "optB88-vdW": 1.35, "RPBE": 2.26, "range": "0.91 eV, 56% of their mean size (0.13 eV without RPBE)", "signs": "agree"}, "entrance": "PET-MAD pressed the molecule through the layer onto the slab and lifted it off in several ways, and DFT relaxed only the highest point of the lowest one or two, with the height of its centre held and springs that keep its bonds from stretching far, which can raise it. A point whose layer then moved by over 0.8 Å is passed over, so the easiest way in may be lower. It lay 6.6 Å from the slab, and at -0.21 eV against the free molecule in rev-vdW-DF2. So no clear barrier over the gas was seen, but the potential may hide one further in. The layer moved by up to 0.3 Å in that relaxation, so a point further in may lie higher.", "rates": {"about": "By transition-state theory, at kT/h over the highest in free energy of the top and the two sides, with no tunnelling, diffusion or count of equivalent paths. Where two fragments meet, a constant is per site, and is to be multiplied by both coverages. The adsorbate's atoms vibrate harmonically on a rigid slab, with imaginary modes and those under 50 cm⁻¹ raised to that, which understates the entropy of what is loosely bound. They leave out the layer's own vibrations and the entropy of its arrangements. The products apart have no energy here, so no rise to them is counted.", "°C": [200, 300, 400], "forward": {"rev-vdW-DF2_zero_point_change_to_the_top_eV": -0.01, "rev-vdW-DF2_prefactor_over_the_top_at_300_°C_per_s": "3.4e+12", "log10_rate_constant_per_s": {"rev-vdW-DF2": [7.4, 8.3, 8.9], "r²SCAN+rVV10": [6.2, 7.3, 8.1], "optB88-vdW": [7.5, 8.4, 9.0], "RPBE": [10.6, 11.0, 11.2], "range": [4.4, 3.7, 3.1], "range_without_RPBE": [1.3, 1.1, 0.9]}}, "from_the_gas": {"about": "Of an ideal gas that is trapped at every collision, and then either leaves or takes this step, on 15 sites a nm². It assumes a free way to where the path begins, which may be a ready hole in the layer, so the real chance may be orders of magnitude lower.", "collisions_per_site_and_s_at_10_Pa": [6600.0, 6000.0, 5500.0], "log10_chance_per_collision_if_the_way_in_is_free": {"rev-vdW-DF2": [0.0, 0.0, -0.2], "r²SCAN+rVV10": [0.0, 0.0, 0.0], "optB88-vdW": [0.0, 0.0, 0.0], "RPBE": [-18.3, -16.0, -14.3], "range": [18.3, 16.0, 14.3], "range_without_RPBE": [0.0, 0.0, 0.2]}}}, "in_rev-vdW-DF2": {"apart": {"ScCl3*": "Sc to 3 Al; Cl to 1 Sc (×2)"}, "along_the_path": {"before": {"eV_against_the_top_on_the_structures_mesh": -0.3, "parting_Sc1–Cl2_Å": 2.6, "bonded": "Sc to 3 Al and 1 Sc; Cl to 1 Sc (×2); Sc to a spectator's H"}, "top": {"eV_against_the_top_on_the_structures_mesh": 0.0, "parting_Sc1–Cl2_Å": 4.45, "bonded": "Sc to 3 Al and 1 Sc; Cl to 1 Sc (×2); Sc to a spectator's H"}, "after": {"eV_against_the_top_on_the_structures_mesh": -0.05, "parting_Sc1–Cl2_Å": 5.12, "bonded": "Sc to 3 Al and 1 Sc; Cl to 2 Al and 1 Sc; Cl to 1 Sc; Sc to a spectator's H"}}, "at_the_top": {"bonds_to_the_slab_Å": {"Sc1–Al(s)": [2.81, 2.89, 3.08], "Sc1–Sc(s)": [3.58], "Cl2–Sc(s)": [2.4], "Cl4–Sc(s)": [2.6]}, "own_bonds_Å": {"Sc1–Cl3": 2.32, "Sc1–Cl4": 2.42}, "bader_charge_e": -0.5, "bader_charges_e": {"Sc1": 1.57, "Cl2": -0.69, "Cl3": -0.67, "Cl4": -0.71}, "work_function_eV": {"the_layer_alone": 3.69, "with_it": 4.32}, "wavenumbers_cm-1": "31 57 77 93 114 119 129 153 177 249 311 397", "to_the_nearest_spectators_Å": ["Sc1–H(l) 2.25", "Cl2–H(l) 2.59", "Cl4–H(l) 2.66"], "structure_Å": "Sc1 0.00 0.00 2.05; Cl2 -3.99 1.96 1.99; Cl3 -0.85 -0.92 4.00; Cl4 2.28 0.73 2.37; Sc(s) 2.52 1.25 -0.17; Al(s) -0.33 1.37 -0.38; Al(s) 1.07 -1.25 -0.33; Al(s) -1.74 -1.16 -0.21; Sc(s) -3.22 1.35 -0.21; H(l) -0.64 2.16 2.11; H(l) -3.39 4.43 2.51; H(l) 4.33 2.35 2.86"}}, "notes": ["In RPBE the reactant lies above the free molecule at this structure, so barriers and rates from that state mean little there."], "doubts": ["Some of these results are doubtful; see the notes after them."], "notes_on_the_results": {"doubts": ["On a rigid slab the saddle has no imaginary mode, so its lowest one is left out of the rates."]}, "run_times": ["a search for a fragment's layers with the learned potential PET-MAD (168 atoms): 5,638 s on 16 vCPUs (Intel Xeon).", "anneals by molecular dynamics, and relaxations with a learned potential, and not DFT (116 atoms): 102 s on one shared H100.", "relaxations with a learned potential, and not DFT (116 atoms): 1 s on one shared H100.", "rev-vdW-DF2 relaxation of a slab in our DFT code, 5 runs (116 atoms): 94 to 279 s each on 16 vCPUs (AMD EPYC, Intel Xeon).", "rev-vdW-DF2 single point on a slab in our DFT code, with a search for lower electronic states, 4 runs (116 to 120 atoms): 14 to 408 s each on 16 vCPUs (AMD EPYC, Intel Xeon).", "a search for a fragment's poses with the learned potential PET-MAD (68 atoms): 501 s on 16 vCPUs (AMD EPYC).", "a search for a step's saddles with the learned potential PET-MAD, 2 runs (68 to 120 atoms): 467 to 1,638 s each on 16 vCPUs (AMD EPYC).", "a search for a fragment's poses among spectators with the learned potential PET-MAD (120 atoms): 1,029 s on 16 vCPUs (Intel Xeon).", "rev-vdW-DF2 search for a saddle and its ends in our DFT code, with the learned potential PET-MAD choosing the steps (120 atoms): 753 s on 16 vCPUs (Intel Xeon).", "r²SCAN+rVV10 single point on a slab in our DFT code, with a search for lower electronic states, 2 runs (116 to 120 atoms): 71 to 99 s each on 16 vCPUs (AMD EPYC).", "optB88-vdW single point on a slab in our DFT code, with a search for lower electronic states, 2 runs (116 to 120 atoms): 64 to 133 s each on 16 vCPUs (Intel Xeon).", "RPBE single point on a slab in our DFT code, with a search for lower electronic states, 2 runs (116 to 120 atoms): 17 to 52 s each on 16 vCPUs (AMD EPYC, Intel Xeon).", "rev-vdW-DF2 force constants of an adsorbate by finite differences in our DFT code (120 atoms): 393 s on 16 vCPUs (Intel Xeon)."]}